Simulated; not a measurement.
{"formula": "K3PaCl7", "space_group": "Cm", "property": "band gap", "method": {"name": "HSE06, without phonons or spin–orbit coupling", "program": "dft", "known_error": "We have no test on such magnets, and in our tests on four magnetic dioxides of actinides HSE06 missed the measured gap by 0.3 eV on average."}, "notes": ["Spin–orbit coupling, which is left out, splits a partly filled f shell, and may change this gap markedly.", "Coordinates of k are in the reciprocal axes of the conventional cell.", "The remaining notes are on the crystal's structure and ground state.", "Few compounds of Pa have been made, so a missing competing phase is likelier than usual.", "A partly filled 5f shell has several states in r²SCAN, and a calculation can end in one that is up to 0.1 eV per atom above the lowest, with another gap and another ranking of the magnetic orders.", "r²SCAN puts the filled 5f levels of protactinium too high and the empty ones too low, so the real gap may be much wider than r²SCAN's, as it was by 1.5 to 2 eV in our tests of three dioxides.", "r²SCAN+rVV10 can choose the wrong magnetic order, or give one to a crystal that really has none."], "caution": "The crystal's structure or ground state is in some doubt; see the notes after the results.", "structure": {"cell": {"a": 10.536, "b": 9.779, "c": 8.093, "beta": 125.68}, "sites": [["K", "2a", 0, 0, 0], ["K", "4b", -0.0035, 0.2763, 0.4095], ["Pa", "2a", 0.4464, 0, 0.8566], ["Cl", "2a", 0.143, 0, 0.476], ["Cl", "2a", 0.3033, 0, 0.0425], ["Cl", "2a", 0.6367, 0, 0.7399], ["Cl", "4b", 0.1453, 0.3264, 0.1639], ["Cl", "4b", 0.3785, 0.2575, 0.6913]], "relaxed_in": "r²SCAN+rVV10", "starting_structure": "a calculated one from the Alexandria database"}, "values": {"band_gap_eV": 3.27, "gap_type": "direct", "valence_top_at": "zone-boundary point k = (0.5, 0.5, 0)", "conduction_bottom_at": "zone-boundary point k = (0.5, 0.5, 0)", "least_direct_gap_eV": 3.27, "band_gap_with_spin_orbit_eV": null}, "ground_state": {"method": "r²SCAN+rVV10", "program": "dft", "energy_above_hull_meV_per_atom": 28, "band_gap_eV": 1.11, "band_gap_with_spin_orbit_eV": 0.91, "magnetic_order": "ferromagnetic", "kind_of_order_is_decided_in_this_method": false}, "notes_on_the_results": {"notes": ["Both edges belong to the majority spin.", "The valence bands are as high at the zone-boundary point k = (1, 0, −0.5), to within 0.01 eV.", "HSE06 with spin–orbit coupling isn't set up here for magnets. The change that the coupling makes in r²SCAN+rVV10 would leave a gap of 3.06 eV, but what it does to this partly filled shell there needn't hold in HSE06.", "The remaining notes are on the crystal's structure and ground state.", "The ground state's moments on protactinium are the spins alone, without the orbital moments that spin–orbit coupling brings. The real moments on protactinium, and their order, may be quite different, or they may vanish.", "The magnetic order is undecided, since the lowest states are too close to rank with confidence. The spins lie 7.2 Å or more apart and hardly couple, so they would be paramagnetic at all but the lowest temperatures."]}, "run_times": {"this_property": ["HSE06 single point with band energies, 2 runs (11 atoms, 3×3×3 k-mesh, bands at 5 k-points, spin-polarised): 3.3 to 4.1 min each on 16 vCPUs (Intel Xeon).", "PBEsol+U single point, 2 runs (11 atoms, 2×2×2 k-mesh, spin-polarised): 9 to 20 s each on 4 vCPUs (Intel Xeon).", "PBEsol+U search for the lowest filling of the orbitals (11 atoms, 2×2×2 k-mesh, spin-polarised, light settings): 33 s on 4 vCPUs (Intel Xeon).", "Together these used 2.0 vCPU-hours."]}}